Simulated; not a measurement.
{"step": "SiIN(C(CH3)(NCH3))(CH3)* → Me-amd* + SiI*", "abbreviations": {"Me-amd": "N,N'-dimethylacetamidinate, C4H9N2"}, "face": "NiSi₂(111)", "about": "Part of a network of reactions for the thermal atomic layer deposition of NiSi2 on itself. The slab was cut from the crystal at rev-vdW-DF2's lattice (a = 5.437 Å), and is 10.9 Å thick, with its lowest 50% of atoms held and Si outermost. In rev-vdW-DF2 it had the lowest surface energy of 18 endings of 9 low-index faces that aren't polar, each in its smallest cell, at chemical potentials midway between those of the film's equilibria with its two neighbouring solids. In rev-vdW-DF2's tests of this slab with Cl, CO and an adatom, a finer k-mesh than the energies' moved an energy of adsorption by up to 0.02 eV (2.5%), a wider cell (where the site was the same) by 0.009 eV (1.1%), and more held layers by 0.01 eV (1.2%), where the percentages are of those energies' mean size.", "method": "Plane-wave PAW DFT in our DFT code. rev-vdW-DF2 made the structures and vibrations, from starts that learned potentials proposed, and r²SCAN+rVV10, optB88-vdW and RPBE are single points on those structures. optB88-vdW is close kin to rev-vdW-DF2, so their agreement shows little, and RPBE has no dispersion, so it binds large fragments too weakly. A star marks what is adsorbed. Each fragment is alone in its cell on a clean face, where a film that grows is crowded and rough. Energies are electronic, with no zero-point energy unless they say so. The slab is Ni36Si72, with its lowest 54 atoms held, in a cell of 1.15 nm² by 30 Å, with a dipole correction. Its k-mesh is 2×2 shifted for structures and 3×3 shifted for energies, which are extrapolated from a Gaussian smearing of 0.2 eV. Each energy had a search for lower electronic states. rev-vdW-DF2's also tested for a magnet, and the other methods have spin only where it found one. Wavenumbers are with the slab held still, so by the reduced mass the stretch of a bond to one of its atoms is too low, by up to about half where that atom is much the lighter. Reactants and products are each at their lowest found, and apart, from runs that aren't among those timed here. Atoms count as bonded within 1.22 times the sum of their covalent radii plus 0.1 Å, and hollows of different stacking aren't told apart.", "search": "The learned potential PET-MAD began 18 scans and 40 guesses with the bonds half made, and refined the lowest, which it also tried at 24 other places. Another learned potential climbed from 32 copies of the lowest tops. DFT tried 1 of the lowest paths, and a lower one may exist. Moves between sites and conformers are taken to be faster than the step. One calculator jumped between all these structures, which is the likely cause of any warning on its trajectory's energy.", "known_errors": ["Against 15 barriers of small molecules on Ru, Rh, Ir and NiAl, derived from measurements (three are those of functionals that match molecular beams, one of them RPBE), the mean absolute error was 0.41 eV (46% of the mean size) in rev-vdW-DF2, 0.50 (55%) in r²SCAN+rVV10, 0.35 (39%) in optB88-vdW and 0.16 (18%) in RPBE. On average rev-vdW-DF2 put the 7 from the gas 0.56 eV (77%) too low, the 5 splittings on the surface 0.29 eV (31%) too low and the 3 recombinations 0.28 eV (22%) too high. In rev-vdW-DF2, 29 differences between them of over 0.2 eV (0.87 on average) were 58% off, and 86% had the right sign. So rev-vdW-DF2 missed our pass mark (0.2 eV and 25%, with differences under 50% off and 85% right in sign). RPBE met it. Trends between faces are barely tested. No measured case had a halogen, a precursor or a large ligand, or was on Mo or a silicide.", "A random 162 steps were searched again on PET-MAD alone, about three times as hard and from another seed. In rev-vdW-DF2 its top was over 0.1 eV lower (about 14% of a typical barrier) in 24, and that much higher in 11. Only 10 of the lower ones were converged saddles that lead to the products, and those were at most 0.5 eV lower.", "As a test of the program alone, VASP made r²SCAN+rVV10 single points on the same structures for 1099 steps of smaller fragments without spin. Its barriers differed from our DFT code's by a mean 0.004 eV (0.6% of their mean size), and by at most 0.03."], "outcome": "The top is a saddle that was converged on DFT's forces, with a negative curvature along its mode. DFT relaxations from its two sides gave the structures before and after it. Those could stop at 0.05 eV/Å, so either may be a shelf and no true minimum.", "top_above_the_reactants_eV": {"r²SCAN+rVV10": 1.0, "optB88-vdW": 0.83, "RPBE": 0.86}, "reaction_energy_eV": {"rev-vdW-DF2": 0.01, "r²SCAN+rVV10": 0.08, "optB88-vdW": 0.0, "RPBE": -0.15, "range": "0.23 eV, of values near zero (0.08 eV without RPBE)", "signs": "differ, but only by RPBE's"}, "rates": {"about": "By transition-state theory, at kT/h over the highest in free energy of the top and the two sides, with no tunnelling, diffusion or count of equivalent paths. Where two fragments meet, a constant is per site, and is to be multiplied by both coverages. The adsorbate's atoms vibrate harmonically on a rigid slab, with imaginary modes and those under 50 cm⁻¹ raised to that, which understates the entropy of what is loosely bound.", "°C": [200, 300, 400], "forward": {"rev-vdW-DF2_zero_point_change_to_the_top_eV": -0.06, "rev-vdW-DF2_prefactor_over_the_top_at_300_°C_per_s": "8.3e+12", "log10_rate_constant_per_s": {"rev-vdW-DF2": [4.2, 5.7, 6.9], "r²SCAN+rVV10": [2.8, 4.6, 5.9], "optB88-vdW": [4.6, 6.1, 7.1], "RPBE": [4.3, 5.9, 7.0], "range": [1.8, 1.5, 1.2], "range_without_RPBE": [1.8, 1.5, 1.2]}}, "backward": {"rev-vdW-DF2_zero_point_change_to_the_top_eV": -0.03, "rev-vdW-DF2_prefactor_over_the_top_at_300_°C_per_s": "3.8e+12", "log10_rate_constant_per_s": {"rev-vdW-DF2": [3.6, 5.2, 6.3], "r²SCAN+rVV10": [3.1, 4.8, 6.0], "optB88-vdW": [4.0, 5.5, 6.6], "RPBE": [2.1, 4.0, 5.3], "range": [1.9, 1.5, 1.3], "range_without_RPBE": [0.9, 0.7, 0.6]}}}, "in_rev-vdW-DF2": {"apart": {"SiIN(C(CH3)(NCH3))(CH3)*": "N to 1 Si; Si to 1 Ni and 1 Si", "Me-amd*": "N to 1 Si (×2)", "SiI*": "Si to 1 Ni and 2 Si; I to 1 Si"}, "along_the_path": {"before": {"eV_against_the_top_on_the_structures_mesh": -0.93, "parting_N11–Si16_Å": 1.82, "bonded": "N to 1 Si; Si to 1 Ni and 1 Si"}, "top": {"eV_against_the_top_on_the_structures_mesh": 0.0, "parting_N11–Si16_Å": 2.81, "bonded": "N to 1 Si; Si to 1 Ni and 2 Si"}, "after": {"eV_against_the_top_on_the_structures_mesh": -0.7, "parting_N11–Si16_Å": 4.54, "bonded": "N to 1 Si (×2); Si to 1 Ni and 2 Si"}}, "at_the_top": {"bonds_to_the_slab_Å": {"N5–Si(s)": [1.81], "Si16–Ni(s)": [2.33], "Si16–Si(s)": [2.37, 2.38]}, "own_bonds_Å": {"C1–N5": 1.47, "N5–C6": 1.38, "C6–C7": 1.5, "C6–N11": 1.3, "N11–C12": 1.46, "Si16–I17": 2.52}, "bader_charge_e": -0.69, "bader_charges_e": {"C1": 0.32, "N5": -1.43, "C6": 1.02, "C7": 0.01, "N11": -1.14, "C12": 0.33, "Si16": 0.46, "I17": -0.41}, "work_function_eV": {"clean": 4.74, "with_it": 4.21}, "d_band_centre_of_the_bonded_atoms_when_clean_eV": -2.67, "largest_move_of_a_slab_atom_Å": 0.2, "wavenumbers_cm-1": "84i 22 44 67 82 93 96 125 130 158 165 205 223 260 278 301 342 401 406 524 539 612 811 951 998 1023 1067 1091 1106 1118 1158 1317 1344 1381 1407 1411 1427 1437 1439 1445 1456 1545 2891 2910 2942 2946 2991 2994 3016 3022 3050", "structure_Å": "C1 0.00 0.00 2.59; H2 0.98 -0.07 2.10; H3 0.13 -0.32 3.64; H4 -0.32 1.06 2.57; N5 -0.94 -0.88 1.90; C6 -2.03 -1.35 2.61; C7 -2.43 -0.62 3.86; H8 -3.52 -0.66 3.99; H9 -1.97 -1.09 4.75; H10 -2.12 0.44 3.84; N11 -2.66 -2.39 2.16; C12 -3.72 -2.97 2.98; H13 -4.12 -3.86 2.46; H14 -3.33 -3.30 3.96; H15 -4.56 -2.28 3.15; Si16 -0.69 -4.26 1.45; I17 0.16 -3.70 3.76; Si(s) -0.72 -1.31 0.16; Ni(s) -0.67 -3.46 -0.75; Si(s) -2.57 -4.79 0.10; Si(s) 1.20 -4.80 0.11"}}, "run_times": ["a search for a fragment's poses with the learned potential PET-MAD (125 atoms): 1,452 s on 16 vCPUs (AMD EPYC).", "a search for a step's saddles with the learned potential PET-MAD (125 atoms): 4,273 s on 16 vCPUs (Intel Xeon).", "rev-vdW-DF2 search for a saddle and its ends in our DFT code, with the learned potential PET-MAD choosing the steps, 3 runs (125 atoms): 624 to 5,266 s each on 16 vCPUs (AMD EPYC, Intel Xeon).", "rev-vdW-DF2 relaxation of a slab in our DFT code (108 atoms): 33 s on 16 vCPUs (AMD EPYC).", "rev-vdW-DF2 single point on a slab in our DFT code, with a search for lower electronic states, 3 runs (108 to 125 atoms): 26 to 498 s each on 16 vCPUs (AMD EPYC, Intel Xeon).", "r²SCAN+rVV10 single point on a slab in our DFT code, with a search for lower electronic states, 2 runs (108 to 125 atoms): 154 to 203 s each on 16 vCPUs (AMD EPYC).", "optB88-vdW single point on a slab in our DFT code, with a search for lower electronic states, 2 runs (108 to 125 atoms): 47 to 236 s each on 16 vCPUs (AMD EPYC, Intel Xeon).", "RPBE single point on a slab in our DFT code, with a search for lower electronic states, 2 runs (108 to 125 atoms): 34 to 52 s each on 16 vCPUs (AMD EPYC).", "searches for saddles and their ends with a learned potential, and not DFT (125 atoms): 26 s on one shared H100.", "rev-vdW-DF2 relaxation of a held top in our DFT code, with the learned potential PET-MAD choosing the steps (125 atoms): 198 s on 16 vCPUs (Intel Xeon).", "rev-vdW-DF2 force constants of an adsorbate by finite differences in our DFT code, 3 runs (125 atoms): 682 to 2,349 s each on 16 vCPUs (AMD EPYC, Intel Xeon)."]}